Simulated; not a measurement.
{"fragment": "SiHN(C(CH3)(NCH3))(CH3)", "formula": "SiC4H10N2", "face": "Ir(111)", "about": "Part of a network of reactions for the thermal atomic layer deposition of Ir on itself. The slab was cut from the crystal at rev-vdW-DF2's lattice (a = 3.859 Å), and is 11.1 Å thick, with its lowest 67% of atoms held. In rev-vdW-DF2's tests of this slab with Cl, CO and an adatom, a finer k-mesh than the energies' moved an energy of adsorption by up to 0.02 eV (1.0%), a wider cell (where the site was the same) by 0.05 eV (2.3%), and more held layers by 0.06 eV (2.9%), where the percentages are of those energies' mean size.", "method": "Plane-wave PAW DFT. rev-vdW-DF2 made the structures and vibrations, from starts that learned potentials proposed, and r²SCAN+rVV10, optB88-vdW and RPBE are single points on those structures. optB88-vdW is close kin to rev-vdW-DF2, so their agreement shows little, and RPBE has no dispersion, so it binds large fragments too weakly. A star marks what is adsorbed. Each fragment is alone in its cell on a clean face, where a film that grows is crowded and rough. Energies are electronic, with no zero-point energy unless they say so. The slab is Ir96, with its lowest 64 atoms held, in a cell of 1.03 nm² by 30 Å, with a dipole correction. Its k-mesh is 2×2 shifted for structures and 3×3 shifted for energies, which are extrapolated from a Gaussian smearing of 0.2 eV. Each energy had a search for lower electronic states. rev-vdW-DF2's also tested for a magnet, and the other methods have spin only where it found one. Free molecules and solids were relaxed in rev-vdW-DF2 too, in cells and meshes of their own, and each method has one cutoff for them and the slab. Atoms count as bonded within 1.22 times the sum of their covalent radii plus 0.1 Å, and hollows of different stacking aren't told apart. Wavenumbers are with the slab held still, so by the reduced mass the stretch of a bond to one of its atoms is too low, by up to about half where that atom is much the lighter.", "search": "The learned potential PET-MAD relaxed 112 starts, which were made by docking it at random sites. It then tried 96 changes to the lowest. Another learned potential relaxed 144 more starts. DFT relaxed 5 of the proposed structures.", "known_errors": ["Against 9 binding energies of H, O and small molecules on Ru, Rh and Ir, derived from measurements, the mean absolute error was 0.33 eV (29% of the mean size) in rev-vdW-DF2, 0.49 (43%) in r²SCAN+rVV10, 0.33 (29%) in optB88-vdW and 0.29 (25%) in RPBE. In rev-vdW-DF2, all of them were too strong. RPBE's error is mostly that of NH₃ and two alkanes, which it binds too weakly or not at all. In rev-vdW-DF2, 7 differences between them of over 0.2 eV (0.61 on average) were 25% off, and 100% had the right sign. So rev-vdW-DF2 missed our pass mark (0.2 eV and 25%, with differences under 50% off and 85% right in sign). Trends between faces are barely tested. No measured case had a halogen, a precursor or a large ligand, or was on Mo or a compound.", "A random 75 early fragments were searched again, about three times as hard and from another seed. In rev-vdW-DF2 that found a state over 0.1 eV lower (3% of a mean formation energy) in 6 of them, by at most 0.8 eV. The larger ones among them had had about 50 to 65 starts on PET-MAD, where later ones have 112."], "first_starts_that_became_something_else_on_PET-MAD": {"SiN(C(CH3)(NCH3))(CH3)* + H*": 26, "cyclo[C(CH3)(NCH3)N(CH3)Si]* + H*": 7, "[CH3][N]1[Si]2[N]([CH3])[C]12[CH3]* + H*": 4, "[CH3][N]1[SiH]2[N]([CH3])[C]12[CH3]*": 2}, "formation_energy_eV": {"reaction": "4 CH4(g) + 2 NH3(g) + SiH4(g) → SiHN(C(CH3)(NCH3))(CH3)* + 8 H2(g)", "rev-vdW-DF2": 0.84, "r²SCAN+rVV10": 0.93, "optB88-vdW": 0.88, "RPBE": 3.63, "range": "2.79 eV, 178% of their mean size (0.09 eV without RPBE)", "signs": "agree"}, "in_rev-vdW-DF2": {"bonded": "N to 1 Ir (×2); Si to 3 Ir", "bonds_to_the_slab_Å": {"N5–Ir(s)": [2.09], "N11–Ir(s)": [2.21], "Si16–Ir(s)": [2.3, 2.32, 2.78]}, "own_bonds_Å": {"C1–N5": 1.47, "N5–C6": 1.31, "C6–C7": 1.5, "C6–N11": 1.42, "N11–C12": 1.49, "N11–Si16": 1.94, "Si16–H17": 1.51}, "bader_charge_e": 0.97, "bader_charges_e": {"C1": 0.3, "N5": -1.06, "C6": 0.95, "C7": 0.02, "N11": -1.24, "C12": 0.28, "Si16": 2.06}, "work_function_eV": {"clean": 5.75, "with_it": 3.86}, "d_band_centre_of_the_bonded_atoms_when_clean_eV": -2.13, "largest_move_of_a_slab_atom_Å": 0.12, "wavenumbers_cm-1": "61 96 110 125 154 193 205 255 261 298 311 318 389 407 431 469 492 507 554 621 740 791 938 995 1005 1077 1086 1098 1101 1131 1239 1353 1371 1392 1400 1414 1420 1430 1442 1463 1547 2055 2915 2916 2952 2973 2984 3003 3009 3015 3092", "poses_and_their_eV_above_it_on_the_structures_mesh": [["N to 1 Ir (×2); Si to 3 Ir", 0.0], ["N to 1 Ir (×2); C to 1 Ir; Si to 3 Ir", 0.06], ["N to 1 Ir (×2); Si to 3 Ir", 0.06], ["N to 2 Ir; C to 1 Ir; N to 1 Ir; Si to 3 Ir", 0.11], ["N to 2 Ir; C to 1 Ir; Si to 3 Ir", 0.33]], "structure_Å": "C1 0.00 0.00 2.95; H2 0.78 -0.54 2.39; H3 0.30 1.06 3.00; H4 -0.08 -0.44 3.95; N5 -1.26 -0.13 2.20; C6 -2.39 -0.04 2.86; C7 -2.44 0.47 4.27; H8 -2.73 -0.33 4.98; H9 -1.48 0.89 4.59; H10 -3.19 1.27 4.35; N11 -3.61 -0.42 2.26; C12 -4.83 0.02 3.00; H13 -5.70 -0.41 2.48; H14 -4.92 1.11 2.97; H15 -4.83 -0.36 4.03; Si16 -3.72 -2.30 1.85; H17 -3.75 -2.86 3.25; Ir(s) -1.05 -0.22 0.12; Ir(s) -3.79 -0.17 0.07; Ir(s) -5.20 -2.60 0.09; Ir(s) -2.33 -2.64 0.05"}, "run_times": ["a search for a fragment's poses with the learned potential PET-MAD (113 atoms): 889 s on 16 vCPUs (AMD EPYC).", "relaxations with a learned potential, and not DFT (113 atoms): 33 s on one shared H100.", "rev-vdW-DF2 relaxation of a slab, 6 runs (96 to 113 atoms): 58 to 533 s each on 16 vCPUs (AMD EPYC, Intel Xeon).", "rev-vdW-DF2 single point on a slab, with a search for lower electronic states, 4 runs (96 to 113 atoms): 37 to 715 s each on 16 vCPUs (AMD EPYC, Intel Xeon).", "r²SCAN+rVV10 single point on a slab, with a search for lower electronic states, 2 runs (96 to 113 atoms): 246 to 276 s each on 16 vCPUs (AMD EPYC).", "optB88-vdW single point on a slab, with a search for lower electronic states, 2 runs (96 to 113 atoms): 70 to 111 s each on 16 vCPUs (AMD EPYC, Intel Xeon).", "RPBE single point on a slab, with a search for lower electronic states, 2 runs (96 to 113 atoms): 52 to 103 s each on 16 vCPUs (AMD EPYC, Intel Xeon).", "rev-vdW-DF2 force constants of an adsorbate by finite differences in the DFT code, 3 runs (113 atoms): 905 to 1,424 s each on 16 vCPUs (AMD EPYC, Intel Xeon)."]}